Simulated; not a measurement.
{"property": "core-level binding energies and their shifts (XPS)", "surface": "aminated monoclinic HfO₂(001), with 3.8 bridging NH₂ and 3.8 bridging OH per nm²", "species": "Hf(NMe2)4 (tetrakis(dimethylamido)hafnium), adsorbed whole. Its Hf is bonded to 1 N and 1 O of the surface; 1 of its N is bonded to 1 Hf of the surface.", "structure_from": "r²SCAN+rVV10 in our DFT code relaxed it, after a search with a learned potential. It's the lowest structure found in which the adsorbate stays whole, but the search also met a lower product of a reaction. In that functional it lies at -1.55 eV from the clean slab and the free adsorbate.", "series": ["Core levels after adsorption of compounds of Hf on aminated monoclinic HfO₂(001), with 3.8 bridging NH₂ and 3.8 bridging OH per nm², changing the ligands", "Core levels after adsorption of the compounds M(NMe2)4 on aminated monoclinic HfO₂(001), with 3.8 bridging NH₂ and 3.8 bridging OH per nm², changing the central atom M", "Core levels after adsorption of Hf(NMe2)4 on monoclinic HfO₂(001), changing how the surface is ended"], "slab": "The slab was cut from the bulk crystal, with 4 trilayers, of which the lowest is held. NH₃ was split on it, at places that were sought with the learned potential PET-MAD and ranked in r²SCAN+rVV10. Its back has the same ending, which is held too. Here its cell has 48 H, 12 N, 64 O, 33 Hf and 8 C in all, on 1.06 nm², which makes 0.95 of the added species per nm². The clean face is metastable, as a rearranged form of a slab of 128 atoms lies about 0.5 eV lower in r²SCAN+rVV10.", "definition": "A binding energy is the energy that takes one electron out of that atom's core shell, with the other electrons relaxed and the nuclei held, as in the main line of an X-ray photoelectron spectrum (XPS). It counts from the clean face's vacuum level, with the substrate's own lines held where they are on the clean face, as spectra are aligned in practice. A measured spectrum counts from the sample's Fermi level, and so lies several eV lower, so it's the distances between the lines here, the substrate's included, that compare with one. A shift is this line less the other, so that a positive one is a higher binding energy. Its initial-state part is the change in the depth of the shell's Kohn–Sham level without a hole, and its final-state part is the rest, which is negative where the hole is better screened. Satellites, multiplets and vibrations are left out.", "method": "Plane-wave PAW DFT in VASP 6.6.1, in r²SCAN, HSE06 and PBEsol, all on that one structure, with a cutoff of 450 eV, real-space projectors, Gaussian smearing of 0.05 eV, the Γ point, and the Coulomb kernel cut off across the vacuum. The PAW files are H, N_GW, O, Hf_sv_GW and C. Each energy is the difference of two self-consistent total energies, with and without the hole (ΔSCF). The hole is spherical and has no spin, and the rest of the core is frozen. The runs have no spin. The electron leaves the slab. Our own classical correction turns the thin slab, with a hole in every cell, into a thick solid with one hole. It treats the hole as a charge in a layered dielectric (after Komsa and Pasquarello, Phys. Rev. Lett. 110, 095505, 2013), whose permittivity is the slab's own answer to a field in r²SCAN. With a hole the bands' fillings are held, with few or no empty bands, so VASP's warnings of too few bands and of their order are expected. The energy is minimised until a step gains under 3 meV, or for at most 16 steps (twice, if those still gain over 30), in PBEsol from the ground state's orbitals, and then in each other functional from the last one's. That aims at the state which grows out of the ground state, though where the hole pulls an empty level down, electrons can drift into it. Charges are Bader's, from critic2, and count the hole's own. They're only a rough guide to a shift, since a hole makes its atom's basin swell, and the border between two atoms of one element moves easily. So a species' gain of Bader electrons overstates what the hole draws from the slab, most of all where its atom is bonded to the surface. A bond here is a distance within about 0.4 Å of the sum of two covalent radii.", "scale": "The calculation gives only differences, so each functional is made to match one measured line of each element, which no shift depends on: Hf 4f7/2 at 14.2 eV from the Fermi level in hafnium (as given by the X-Ray Data Booklet), with HSE06 made to match r²SCAN on HfCl4 gas instead; N 1s at 405.52 eV in NH3 gas (as given by Jana and Herbert, 2023); C 1s at 290.84 eV in CH4 gas (as given by Wang and Chong, 2025); O 1s at 539.9 eV in H2O gas (as given by Ozaki et al., 2016). ", "known_errors": "Our lab check was on OH, water and small molecules on oxides, half of them on TiO₂. r²SCAN missed 14 measured shifts between two lines of one element in one sample by 0.30 eV on average, or 11% of their mean size (HSE06 by 0.31 eV and PBEsol by 0.29 eV), and by 1.1 at most, and had the right sign in 14 of the 14 of 0.2 eV or more. It missed 4 distances between lines of unlike elements by 0.34 eV on average, or 0.16% (HSE06 by 0.26 eV and PBEsol by 0.53 eV), and by 0.5 at most. That met our own marks. It had no case like this one, with such a species on this sort of substrate, so these values' errors may be larger. A transition metal's own line in a compound is less sure: r²SCAN missed 6 measured shifts of Ti, Cr, Fe and Co between gases by 0.45 eV on average, or 18% (HSE06 by 0.30 eV). The scale of Hf is set in a metallic crystal, and carries over to other materials less well. On such scales r²SCAN's binding energies of gases were off from measurements by -0.1 to +0.1 eV for Sn, -1.2 to -0.3 eV for Ti, -1.1 to -0.3 eV for Cr, +0.3 to +0.4 eV for Fe and +0.2 to +0.9 eV for Co (at most 0.3%), and no other element was tested. A distance between such a line and another element's has that error too, and shifts between like compounds should be surer. On the molecules by which we chose the PAW files, r²SCAN's shifts differed on average from those of all-electron PySCF, whose whole core relaxes, by 0.04 eV for Hf (2%; 3 molecules; 0.25 eV in the final-state part alone), 0.04 eV for N (1%; 8 molecules; 0.02 eV in the final-state part alone), 0.05 eV for C (1%; 10 molecules; 0.03 eV in the final-state part alone) and 0.03 eV for O (2%; 8 molecules; 0.05 eV in the final-state part alone). In tests on a few insulators and semiconductors, a line moved by 0.03 eV on average and 0.16 at most with the holes twice as far apart, at the same coverage (21 holes, in PBEsol); by 0.03 eV on average and 0.10 at most with a thicker slab (9 holes, in PBEsol); by 0.01 eV on average and 0.08 at most with a finer k-mesh (15 holes, in PBEsol); by 0.03 eV on average and 0.13 at most with a cutoff of 600 eV and exact projectors (9 holes, in r²SCAN). Between our thin slabs of one compound, the distance of the substrate's own lines from each other varies by up to about 0.4 eV (0.7 in SrTiO₃). No shift of a surface species from a free molecule was checked against measurements, and such a one also has the error of the face's vacuum level. The lines are for this coverage, and include the field of the species in the other cells. In three PBEsol tests outside metals, a quarter of the coverage moved a line by 0.14 to 0.37 eV, or 14 to 27% of the species' change to the vacuum level. A line also depends on its structure: bonds 0.02 Å shorter moved one molecule's Hf 4f by 0.22 eV.", "substrate": {"about": "Its own lines are of a hole on one atom near the clean slab's middle, which is only 5 Å under its outermost atoms, moved by their initial-state shifts to the mean of that element's atoms there.", "binding_energy_eV": {"Hf 4f7/2": {"r²SCAN": 20.8, "HSE06": 20.77, "PBEsol": 20.41}, "O 1s": {"r²SCAN": 534.71, "HSE06": 534.7, "PBEsol": 534.81}}, "standard_deviation_of_those_atoms'_levels_in_r²SCAN_eV": {"Hf": 0.02, "O": 0.16}, "electronic_permittivity_in_the_slab's_middle_in_r²SCAN": 4.3, "change_of_the_vacuum_level_from_the_clean_face's_in_r²SCAN_eV": 0.07}, "lines": [{"line": "Hf 4f7/2", "atom": "Hf1", "which_is": "Hf in Hf(NMe2)4, bonded to 4 N, and to O and N of the surface", "atoms_like_it_with_itself": 1, "bond_lengths_ang": {"N": [2.05, 2.07, 2.13, 2.4], "surface O": [2.11], "surface N": [2.77]}, "height_over_the_clean_face's_outermost_heavy_atom_ang": 1.7, "binding_energy_eV": {"r²SCAN": 19.9, "HSE06": 19.9, "PBEsol": 19.57}, "shifts": [{"from": "the substrate's own line", "eV": {"r²SCAN": -0.9, "HSE06": -0.87, "PBEsol": -0.85}, "initial-state_part_in_r²SCAN_eV": -0.86, "final-state_part_in_r²SCAN_eV": -0.04}, {"from": "free Hf(NMe2)4's Hf bonded to 4 N", "eV": {"r²SCAN": -0.29, "HSE06": -0.28, "PBEsol": -0.35}, "initial-state_part_in_r²SCAN_eV": 0.66, "final-state_part_in_r²SCAN_eV": -0.95}], "in_r²SCAN": {"bader_charge_without_and_with_the_hole_e": [2.44, 2.45], "species'_gain_of_bader_electrons_with_the_hole": 0.24, "correction_for_the_hole's_images_already_included_eV": 3.65}}, {"line": "N 1s", "atom": "N2", "which_is": "N in Hf(NMe2)4, bonded to 2 C and Hf, and to Hf of the surface", "atoms_like_it_with_itself": 1, "bond_lengths_ang": {"C": [1.47, 1.47], "Hf": [2.4], "surface Hf": [2.39]}, "height_over_the_clean_face's_outermost_heavy_atom_ang": 1.1, "binding_energy_eV": {"r²SCAN": 401.82, "HSE06": 401.9, "PBEsol": 401.97}, "shifts": [{"from": "free Hf(NMe2)4's N bonded to 2 C and Hf", "eV": {"r²SCAN": -1.14, "HSE06": -1.11, "PBEsol": -1.16}, "initial-state_part_in_r²SCAN_eV": 0.0, "final-state_part_in_r²SCAN_eV": -1.14}], "in_r²SCAN": {"bader_charge_without_and_with_the_hole_e": [-1.28, -1.21], "species'_gain_of_bader_electrons_with_the_hole": 0.2, "correction_for_the_hole's_images_already_included_eV": 3.52}}, {"line": "C 1s", "atom": "C3", "which_is": "C in Hf(NMe2)4, bonded to 3 H and N", "atoms_like_it_with_itself": 8, "bond_lengths_ang": {"H": [1.09, 1.1, 1.1], "N": [1.46]}, "height_over_the_clean_face's_outermost_heavy_atom_ang": 2.4, "binding_energy_eV": {"r²SCAN": 289.46, "HSE06": 289.48, "PBEsol": 289.42}, "shifts": [{"from": "free Hf(NMe2)4's C bonded to 3 H and N (the mean of 8 such atoms, at 290.92 eV in r²SCAN, which lie from 290.85 to 290.98)", "eV": {"r²SCAN": -1.45, "HSE06": -1.46, "PBEsol": -1.47}, "initial-state_part_in_r²SCAN_eV": -0.34, "final-state_part_in_r²SCAN_eV": -1.11}], "in_r²SCAN": {"bader_charge_without_and_with_the_hole_e": [0.35, -0.77], "species'_gain_of_bader_electrons_with_the_hole": 0.13, "range_of_the_like_atoms'_initial-state_shifts_from_this_one_eV": [-0.19, 0.38], "correction_for_the_hole's_images_already_included_eV": 3.65}}, {"line": "N 1s", "atom": "N4", "which_is": "N in Hf(NMe2)4, bonded to 2 C and Hf", "atoms_like_it_with_itself": 3, "bond_lengths_ang": {"C": [1.44, 1.46], "Hf": [2.07]}, "height_over_the_clean_face's_outermost_heavy_atom_ang": 3.1, "binding_energy_eV": {"r²SCAN": 401.89, "HSE06": 401.93, "PBEsol": 402.07}, "shifts": [{"from": "free Hf(NMe2)4's N bonded to 2 C and Hf", "eV": {"r²SCAN": -1.06, "HSE06": -1.08, "PBEsol": -1.06}, "initial-state_part_in_r²SCAN_eV": -0.13, "final-state_part_in_r²SCAN_eV": -0.93}], "in_r²SCAN": {"bader_charge_without_and_with_the_hole_e": [-1.26, -1.19], "species'_gain_of_bader_electrons_with_the_hole": 0.16, "range_of_the_like_atoms'_initial-state_shifts_from_this_one_eV": [-0.29, 0.25], "correction_for_the_hole's_images_already_included_eV": 3.76}}, {"line": "Hf 4f7/2", "atom": "Hf5", "which_is": "surface Hf bonded to 5 O and N, and to N of the species", "atoms_like_it_with_itself": 1, "bond_lengths_ang": {"O": [2.07, 2.11, 2.12, 2.18, 2.3], "N": [2.21], "species N": [2.39]}, "height_over_the_clean_face's_outermost_heavy_atom_ang": -1.1, "doubt": "Its energy was slow to settle, probably as electrons drifted into a level that the hole pulls down. So every functional's value may include some or all of that transfer, and a measured line may be split, or lie higher. ", "binding_energy_eV": {"r²SCAN": 20.71, "HSE06": 20.74, "PBEsol": 20.3}, "shifts": [{"from": "the substrate's own line", "eV": {"r²SCAN": -0.09, "HSE06": -0.03, "PBEsol": -0.11}, "initial-state_part_in_r²SCAN_eV": -0.04, "final-state_part_in_r²SCAN_eV": -0.05}], "in_r²SCAN": {"bader_charge_without_and_with_the_hole_e": [2.62, 2.7], "correction_for_the_hole's_images_already_included_eV": 3.35}}, {"line": "O 1s", "atom": "O6", "which_is": "surface O bonded to 2 Hf, and to Hf of the species", "atoms_like_it_with_itself": 1, "bond_lengths_ang": {"Hf": [2.1, 2.11], "species Hf": [2.11]}, "hydrogen_bonds": ["accepted from O, 1.61 Å from the H"], "height_over_the_clean_face's_outermost_heavy_atom_ang": -0.3, "binding_energy_eV": {"r²SCAN": 534.77, "HSE06": 534.78, "PBEsol": 534.87}, "shifts": [{"from": "the substrate's own line", "eV": {"r²SCAN": 0.06, "HSE06": 0.08, "PBEsol": 0.06}, "initial-state_part_in_r²SCAN_eV": 0.02, "final-state_part_in_r²SCAN_eV": 0.04}], "in_r²SCAN": {"bader_charge_without_and_with_the_hole_e": [-1.33, -0.81], "correction_for_the_hole's_images_already_included_eV": 3.39}}, {"line": "N 1s", "atom": "N7", "which_is": "surface N bonded to 2 H and 2 Hf, and to Hf of the species", "atoms_like_it_with_itself": 1, "bond_lengths_ang": {"H": [1.02, 1.02], "Hf": [2.29, 2.32], "species Hf": [2.77]}, "height_over_the_clean_face's_outermost_heavy_atom_ang": 0.0, "binding_energy_eV": {"r²SCAN": 402.31, "HSE06": 402.38, "PBEsol": 402.31}, "in_r²SCAN": {"bader_charge_without_and_with_the_hole_e": [-1.47, -1.38], "correction_for_the_hole's_images_already_included_eV": 3.41}}], "agreement_of_the_functionals": {"shifts_whose_sign_they_agree_on": 5, "shifts_whose_sign_they_disagree_on": 0, "other_shifts_within_0.1_eV_of_zero_in_one_or_more": 2, "their_mean_span": "0.04 eV, or 6% of the shifts' mean size"}, "clean_face's_top_atoms'_binding_energies_in_r²SCAN_eV": ["N bonded to 2 H and 2 Hf, 0.0 Å deep: 402.16", "Hf bonded to 5 O and N, 1.3 Å deep: 20.60", "O bonded to H and 2 Hf, 0.9 Å deep: 535.74", "Hf bonded to 6 O and N, 1.6 Å deep: 20.81", "O bonded to 2 Hf, 0.4 Å deep: 534.07", "O bonded to 3 Hf, 1.8 Å deep: 534.58", "O bonded to 4 Hf, 2.9 Å deep: 535.05"], "structure": {"about": "In Å, with z along the outward normal. The atoms with lines are numbered, and the rest of the species and the slab's nearest atoms follow.", "cell_ang": [[10.179, 0.0, 0.0], [0.0, 10.368, 0.0], [0.0, 0.0, 27.0]], "atoms": ["Hf1 0.00 0.00 0.00", "N2 2.15 -0.87 -0.60", "C3 -3.04 0.29 0.64", "N4 0.88 1.33 1.33", "Hf5 1.57 -1.46 -2.84", "O6 -0.13 -0.51 -2.05", "N7 0.74 2.02 -1.74", "C -1.98 2.40 0.49", "N -1.88 1.00 0.12", "H -1.05 2.95 0.28", "H -2.79 2.92 -0.05", "H -2.19 2.52 1.56", "H -3.97 0.84 0.46", "H -2.98 0.14 1.74", "H -3.17 -0.69 0.18", "C 3.22 0.10 -0.30", "C 2.51 -1.99 0.28", "H 4.21 -0.34 -0.42", "H 3.19 0.98 -0.95", "H 3.13 0.46 0.73", "H 1.73 -2.75 0.34", "H 2.70 -1.64 1.30", "H 3.44 -2.48 -0.07", "C 0.17 1.30 2.60", "C 1.77 2.46 1.32", "H -0.66 0.58 2.58", "H -0.27 2.28 2.84", "H 0.83 1.02 3.43", "H 2.32 2.55 0.38", "H 1.22 3.41 1.47", "H 2.52 2.40 2.13", "C -1.56 -2.66 0.68", "N -0.54 -1.69 1.03", "C 0.00 -2.00 2.34", "H -1.97 -2.49 -0.31", "H -1.16 -3.69 0.70", "H -2.40 -2.64 1.39", "H 0.79 -1.31 2.62", "H -0.78 -1.95 3.12", "H 0.42 -3.01 2.37", "H 1.61 1.55 -1.48", "H 0.42 2.54 -0.94", "H -1.10 -1.75 -2.38", "H 0.19 -2.96 -0.90", "O 2.73 0.12 -3.52", "Hf -0.62 1.06 -3.35", "O 5.22 -0.53 -2.25", "H 6.59 1.43 -1.53", "O 3.42 -2.50 -2.70", "H 5.37 -2.80 -0.97", "O 1.01 -2.94 -4.35", "H 1.38 -3.86 -1.50", "N 0.69 -3.17 -1.76", "H 5.38 2.38 -1.00", "Hf 1.54 3.67 -3.12", "O 0.47 -0.44 -4.57", "H -1.05 3.49 -2.38", "O -1.70 -2.47 -2.72", "O 3.39 2.73 -2.60", "H 4.03 -1.79 -2.36", "H 6.54 -3.81 -1.49", "N 5.87 2.07 -1.83", "O 0.94 2.22 -4.41", "O -1.68 2.78 -2.70"]}, "run_times": ["the ground state of a slab in VASP, in PBEsol and then r²SCAN and then HSE06, with its answer to a field (165 atoms): 3,858 s on 16 vCPUs (AMD EPYC).", "a core hole of a slab in VASP, in PBEsol and then r²SCAN and then HSE06, 7 runs (165 atoms): 1,617 to 2,989 s each on 16 vCPUs (AMD EPYC, Intel Xeon)."]}